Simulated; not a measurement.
{"series": "O K edges: added H atoms in amorphous In–Ga–Zn oxides in which Zn is 5/6 of the cations", "what_changes": "how much of the rest is Ga, in place of In, and the rate of cooling where the members' names differ in it", "about": "These values are gathered from the members' own records, and the series may have further members that aren't given here. A pair of members is compared in the methods that have both. The methods disagree on it if two put it in opposite orders, each by more than any stated margin, and it's otherwise too close to tell if one is within that margin. Signs are counted likewise. A percentage is null where the mean size is within the margin. Agreement between methods doesn't show that they're right.", "quantities": [{"quantity": "the mean over a film of the change from the perfect film in the edge of a hydroxyl's O at charge +1, in eV", "methods_and_checks": ["Plane-wave PAW DFT in VASP 6.6.1, with the potentials In_d, Ga_d_GW, Zn, O and H, at 450 eV, in a periodic amorphous cell of about 72 metal atoms, made self-consistent at the one k-point (¼, ¼, ¼). Each run begins with a rough one in PBEsol, which in a charged cell gives a BRMIX warning, as it starts from neutral atoms. Every run is a single point at a structure that r²SCAN relaxed in our DFT code, in a cell that a learned potential had quenched. A defect's structure is a minimum from a search about one site. It needn't be the lowest there, nor its charge the stable one. The cell has one defect for about 100 O, and a uniform background cancels any charge. Its O are matched to the perfect film's by the least movement, which also names any vacant site, and a distance from the defect is from the nearest of that site and its H. The O K edge is the absorption of X-rays by one O's 1s electron, in the dipole approximation, as the mean of three polarisations. The cell is made self-consistent, without spin, with a whole 1s electron or half of one taken from that O and from the cell, in the meta-GGA r²SCAN or LAK. With that density held, the empty levels are found at four special k-points. A line's energy is its level, plus the cost in total energy of the whole hole in the same functional, plus one constant for each method, which puts crystalline ZnO's highest peak at 537.6 eV, the median of seven published spectra, which span 1.1 eV. Lines are Gaussians, 1 eV wide at half height, and there are no vibrations or excitations of a second electron. Everything is for 528 to 548 eV. The edge is where the cross-section first reaches 0.25 Mb, the mean energy is weighted by it, and a peak is a maximum that stands out by 3% of the highest. An initial-state shift is the depth of r²SCAN's 1s level with no hole, less the mean in the perfect cell. For that, the levels of the half of the atoms that lie furthest from the defect are aligned with the perfect cell's. The O is the hydroxyl's, or at a vacancy the one within 4 Å whose level the vacancy changes most, up or down. It's compared with the O at the same site of the perfect film. A film's spectrum would be the mean over all its O. The initial-state shifts aren't corrected for the charged defect's periodic images or background. In, Ga and Zn count as bonded to O within 2.65, 2.35 and 2.5 Å, and to H within 2.45, 2.2 and 2.25, and H to O within 1.3. At three sites in r²SCAN with a whole hole, a 3×3×3 mesh in place of the four k-points changed the cross-section by 1% on average, and moved the edge and peaks by at most 0.1 eV, though a faint peak can come or go. No larger cell was tried, and no second code has repeated a spectrum. Six measured peaks of crystalline β-Ga₂O₃, In₂O₃ and Mg(OH)₂ were compared with our nearest ones. On the scale that we had fixed beforehand, from the highest peaks of ZnO and MgO, r²SCAN's with a whole hole were 1.0 eV off on average, or 30% of the peaks' spacing, which misses our bar of 15%. That matched different peaks of MgO, so after seeing the spectra we set the scale here on ZnO alone. On it the miss is 0.5 eV (15%) with a whole hole in either functional, which is no fresh test. Half a hole does as well on the oxides, but gives no separate first peak in the hydroxide. The heights weren't checked, and we found no measured spectrum of a film like these or of a defect. Sites with no such form, which can be most of them, give no value. Two sites that lead to one form count once, and a quantity is over those that have it in all its methods. The methods share their atoms, so they can agree on a difference that is only the sample's scatter."], "members": [{"member": "In:Ga:Zn = 1:0:5, cooled at 30 K/ps", "note": "Over 27 values, with a standard error of about 0.07. In 12, the form leaves a lasting rearrangement of the film. In 8, the form lies over another that a wider search found at its site.", "r²SCAN, whole hole": 1.59, "r²SCAN, half a hole": 1.87, "LAK, whole hole": 1.67}, {"member": "In:Ga:Zn = 0:1:5, cooled at 30 K/ps", "note": "Over 28 values, with a standard error of about 0.06. In 10, the form leaves a lasting rearrangement of the film. In 2, the form lies over another that a wider search found at its site.", "r²SCAN, whole hole": 1.69, "r²SCAN, half a hole": 2.01, "LAK, whole hole": 1.74}], "agreement": {"margin": 0.1, "all methods": {"on_each_member's_sign": {"agree": 2, "disagree": 0}, "on_each_pair's_order": {"agree": 0, "disagree": 0, "too_close_to_tell": 1}}, "r²SCAN, half a hole against r²SCAN, whole hole": {"on_each_member's_sign": {"agree": 2, "disagree": 0}, "on_each_pair's_order": {"agree": 0, "disagree": 0, "too_close_to_tell": 1}, "mean_difference": 0.3, "mean_absolute_difference_as_percent_of_the_mean_size": 18.3, "mean_absolute_difference_in_changes_between_members_as_percent_of_their_mean_size": null}, "LAK, whole hole against r²SCAN, whole hole": {"on_each_member's_sign": {"agree": 2, "disagree": 0}, "on_each_pair's_order": {"agree": 0, "disagree": 0, "too_close_to_tell": 1}, "mean_difference": 0.065, "mean_absolute_difference_as_percent_of_the_mean_size": 4.0, "mean_absolute_difference_in_changes_between_members_as_percent_of_their_mean_size": null}}}, {"quantity": "the mean over a film of the change from the perfect film in the mean energy of a hydroxyl's O at charge +1, in eV", "methods_and_checks": ["Plane-wave PAW DFT in VASP 6.6.1, with the potentials In_d, Ga_d_GW, Zn, O and H, at 450 eV, in a periodic amorphous cell of about 72 metal atoms, made self-consistent at the one k-point (¼, ¼, ¼). Each run begins with a rough one in PBEsol, which in a charged cell gives a BRMIX warning, as it starts from neutral atoms. Every run is a single point at a structure that r²SCAN relaxed in our DFT code, in a cell that a learned potential had quenched. A defect's structure is a minimum from a search about one site. It needn't be the lowest there, nor its charge the stable one. The cell has one defect for about 100 O, and a uniform background cancels any charge. Its O are matched to the perfect film's by the least movement, which also names any vacant site, and a distance from the defect is from the nearest of that site and its H. The O K edge is the absorption of X-rays by one O's 1s electron, in the dipole approximation, as the mean of three polarisations. The cell is made self-consistent, without spin, with a whole 1s electron or half of one taken from that O and from the cell, in the meta-GGA r²SCAN or LAK. With that density held, the empty levels are found at four special k-points. A line's energy is its level, plus the cost in total energy of the whole hole in the same functional, plus one constant for each method, which puts crystalline ZnO's highest peak at 537.6 eV, the median of seven published spectra, which span 1.1 eV. Lines are Gaussians, 1 eV wide at half height, and there are no vibrations or excitations of a second electron. Everything is for 528 to 548 eV. The edge is where the cross-section first reaches 0.25 Mb, the mean energy is weighted by it, and a peak is a maximum that stands out by 3% of the highest. An initial-state shift is the depth of r²SCAN's 1s level with no hole, less the mean in the perfect cell. For that, the levels of the half of the atoms that lie furthest from the defect are aligned with the perfect cell's. The O is the hydroxyl's, or at a vacancy the one within 4 Å whose level the vacancy changes most, up or down. It's compared with the O at the same site of the perfect film. A film's spectrum would be the mean over all its O. The initial-state shifts aren't corrected for the charged defect's periodic images or background. In, Ga and Zn count as bonded to O within 2.65, 2.35 and 2.5 Å, and to H within 2.45, 2.2 and 2.25, and H to O within 1.3. At three sites in r²SCAN with a whole hole, a 3×3×3 mesh in place of the four k-points changed the cross-section by 1% on average, and moved the edge and peaks by at most 0.1 eV, though a faint peak can come or go. No larger cell was tried, and no second code has repeated a spectrum. Six measured peaks of crystalline β-Ga₂O₃, In₂O₃ and Mg(OH)₂ were compared with our nearest ones. On the scale that we had fixed beforehand, from the highest peaks of ZnO and MgO, r²SCAN's with a whole hole were 1.0 eV off on average, or 30% of the peaks' spacing, which misses our bar of 15%. That matched different peaks of MgO, so after seeing the spectra we set the scale here on ZnO alone. On it the miss is 0.5 eV (15%) with a whole hole in either functional, which is no fresh test. Half a hole does as well on the oxides, but gives no separate first peak in the hydroxide. The heights weren't checked, and we found no measured spectrum of a film like these or of a defect. Sites with no such form, which can be most of them, give no value. Two sites that lead to one form count once, and a quantity is over those that have it in all its methods. The methods share their atoms, so they can agree on a difference that is only the sample's scatter."], "members": [{"member": "In:Ga:Zn = 1:0:5, cooled at 30 K/ps", "note": "Over 27 values, with a standard error of about 0.04. In 12, the form leaves a lasting rearrangement of the film. In 8, the form lies over another that a wider search found at its site.", "r²SCAN, whole hole": 1.04, "r²SCAN, half a hole": 1.5, "LAK, whole hole": 1.08}, {"member": "In:Ga:Zn = 0:1:5, cooled at 30 K/ps", "note": "Over 28 values, with a standard error of about 0.04. In 10, the form leaves a lasting rearrangement of the film. In 2, the form lies over another that a wider search found at its site.", "r²SCAN, whole hole": 0.86, "r²SCAN, half a hole": 1.31, "LAK, whole hole": 0.89}], "agreement": {"margin": 0.06, "all methods": {"on_each_member's_sign": {"agree": 2, "disagree": 0}, "on_each_pair's_order": {"agree": 1, "disagree": 0}}, "r²SCAN, half a hole against r²SCAN, whole hole": {"on_each_member's_sign": {"agree": 2, "disagree": 0}, "on_each_pair's_order": {"agree": 1, "disagree": 0}, "mean_difference": 0.455, "mean_absolute_difference_as_percent_of_the_mean_size": 47.9, "mean_absolute_difference_in_changes_between_members_as_percent_of_their_mean_size": 5.6}, "LAK, whole hole against r²SCAN, whole hole": {"on_each_member's_sign": {"agree": 2, "disagree": 0}, "on_each_pair's_order": {"agree": 1, "disagree": 0}, "mean_difference": 0.035, "mean_absolute_difference_as_percent_of_the_mean_size": 3.7, "mean_absolute_difference_in_changes_between_members_as_percent_of_their_mean_size": 5.6}}}, {"quantity": "the mean over a film of the edge of a hydroxyl's O at charge +1, in eV", "methods_and_checks": ["Plane-wave PAW DFT in VASP 6.6.1, with the potentials In_d, Ga_d_GW, Zn, O and H, at 450 eV, in a periodic amorphous cell of about 72 metal atoms, made self-consistent at the one k-point (¼, ¼, ¼). Each run begins with a rough one in PBEsol, which in a charged cell gives a BRMIX warning, as it starts from neutral atoms. Every run is a single point at a structure that r²SCAN relaxed in our DFT code, in a cell that a learned potential had quenched. A defect's structure is a minimum from a search about one site. It needn't be the lowest there, nor its charge the stable one. The cell has one defect for about 100 O, and a uniform background cancels any charge. Its O are matched to the perfect film's by the least movement, which also names any vacant site, and a distance from the defect is from the nearest of that site and its H. The O K edge is the absorption of X-rays by one O's 1s electron, in the dipole approximation, as the mean of three polarisations. The cell is made self-consistent, without spin, with a whole 1s electron or half of one taken from that O and from the cell, in the meta-GGA r²SCAN or LAK. With that density held, the empty levels are found at four special k-points. A line's energy is its level, plus the cost in total energy of the whole hole in the same functional, plus one constant for each method, which puts crystalline ZnO's highest peak at 537.6 eV, the median of seven published spectra, which span 1.1 eV. Lines are Gaussians, 1 eV wide at half height, and there are no vibrations or excitations of a second electron. Everything is for 528 to 548 eV. The edge is where the cross-section first reaches 0.25 Mb, the mean energy is weighted by it, and a peak is a maximum that stands out by 3% of the highest. An initial-state shift is the depth of r²SCAN's 1s level with no hole, less the mean in the perfect cell. For that, the levels of the half of the atoms that lie furthest from the defect are aligned with the perfect cell's. The O is the hydroxyl's, or at a vacancy the one within 4 Å whose level the vacancy changes most, up or down. It's compared with the O at the same site of the perfect film. A film's spectrum would be the mean over all its O. The initial-state shifts aren't corrected for the charged defect's periodic images or background. In, Ga and Zn count as bonded to O within 2.65, 2.35 and 2.5 Å, and to H within 2.45, 2.2 and 2.25, and H to O within 1.3. At three sites in r²SCAN with a whole hole, a 3×3×3 mesh in place of the four k-points changed the cross-section by 1% on average, and moved the edge and peaks by at most 0.1 eV, though a faint peak can come or go. No larger cell was tried, and no second code has repeated a spectrum. Six measured peaks of crystalline β-Ga₂O₃, In₂O₃ and Mg(OH)₂ were compared with our nearest ones. On the scale that we had fixed beforehand, from the highest peaks of ZnO and MgO, r²SCAN's with a whole hole were 1.0 eV off on average, or 30% of the peaks' spacing, which misses our bar of 15%. That matched different peaks of MgO, so after seeing the spectra we set the scale here on ZnO alone. On it the miss is 0.5 eV (15%) with a whole hole in either functional, which is no fresh test. Half a hole does as well on the oxides, but gives no separate first peak in the hydroxide. The heights weren't checked, and we found no measured spectrum of a film like these or of a defect. Sites with no such form, which can be most of them, give no value. Two sites that lead to one form count once, and a quantity is over those that have it in all its methods. The methods share their atoms, so they can agree on a difference that is only the sample's scatter."], "members": [{"member": "In:Ga:Zn = 1:0:5, cooled at 30 K/ps", "note": "Over 27 values, with a standard error of about 0.07. In 12, the form leaves a lasting rearrangement of the film. In 8, the form lies over another that a wider search found at its site.", "r²SCAN, whole hole": 533.38, "r²SCAN, half a hole": 533.51, "LAK, whole hole": 533.38}, {"member": "In:Ga:Zn = 0:1:5, cooled at 30 K/ps", "note": "Over 28 values, with a standard error of about 0.05. In 10, the form leaves a lasting rearrangement of the film. In 2, the form lies over another that a wider search found at its site.", "r²SCAN, whole hole": 533.64, "r²SCAN, half a hole": 533.84, "LAK, whole hole": 533.58}], "agreement": {"margin": 0.1, "all methods": {"on_each_member's_sign": {"agree": 2, "disagree": 0}, "on_each_pair's_order": {"agree": 1, "disagree": 0}}, "r²SCAN, half a hole against r²SCAN, whole hole": {"on_each_member's_sign": {"agree": 2, "disagree": 0}, "on_each_pair's_order": {"agree": 1, "disagree": 0}, "mean_difference": 0.165, "mean_absolute_difference_as_percent_of_the_mean_size": 0.0, "mean_absolute_difference_in_changes_between_members_as_percent_of_their_mean_size": 26.9}, "LAK, whole hole against r²SCAN, whole hole": {"on_each_member's_sign": {"agree": 2, "disagree": 0}, "on_each_pair's_order": {"agree": 1, "disagree": 0}, "mean_difference": -0.03, "mean_absolute_difference_as_percent_of_the_mean_size": 0.0, "mean_absolute_difference_in_changes_between_members_as_percent_of_their_mean_size": 23.1}}}, {"quantity": "the mean over a film of the mean energy of a hydroxyl's O at charge +1, in eV", "methods_and_checks": ["Plane-wave PAW DFT in VASP 6.6.1, with the potentials In_d, Ga_d_GW, Zn, O and H, at 450 eV, in a periodic amorphous cell of about 72 metal atoms, made self-consistent at the one k-point (¼, ¼, ¼). Each run begins with a rough one in PBEsol, which in a charged cell gives a BRMIX warning, as it starts from neutral atoms. Every run is a single point at a structure that r²SCAN relaxed in our DFT code, in a cell that a learned potential had quenched. A defect's structure is a minimum from a search about one site. It needn't be the lowest there, nor its charge the stable one. The cell has one defect for about 100 O, and a uniform background cancels any charge. Its O are matched to the perfect film's by the least movement, which also names any vacant site, and a distance from the defect is from the nearest of that site and its H. The O K edge is the absorption of X-rays by one O's 1s electron, in the dipole approximation, as the mean of three polarisations. The cell is made self-consistent, without spin, with a whole 1s electron or half of one taken from that O and from the cell, in the meta-GGA r²SCAN or LAK. With that density held, the empty levels are found at four special k-points. A line's energy is its level, plus the cost in total energy of the whole hole in the same functional, plus one constant for each method, which puts crystalline ZnO's highest peak at 537.6 eV, the median of seven published spectra, which span 1.1 eV. Lines are Gaussians, 1 eV wide at half height, and there are no vibrations or excitations of a second electron. Everything is for 528 to 548 eV. The edge is where the cross-section first reaches 0.25 Mb, the mean energy is weighted by it, and a peak is a maximum that stands out by 3% of the highest. An initial-state shift is the depth of r²SCAN's 1s level with no hole, less the mean in the perfect cell. For that, the levels of the half of the atoms that lie furthest from the defect are aligned with the perfect cell's. The O is the hydroxyl's, or at a vacancy the one within 4 Å whose level the vacancy changes most, up or down. It's compared with the O at the same site of the perfect film. A film's spectrum would be the mean over all its O. The initial-state shifts aren't corrected for the charged defect's periodic images or background. In, Ga and Zn count as bonded to O within 2.65, 2.35 and 2.5 Å, and to H within 2.45, 2.2 and 2.25, and H to O within 1.3. At three sites in r²SCAN with a whole hole, a 3×3×3 mesh in place of the four k-points changed the cross-section by 1% on average, and moved the edge and peaks by at most 0.1 eV, though a faint peak can come or go. No larger cell was tried, and no second code has repeated a spectrum. Six measured peaks of crystalline β-Ga₂O₃, In₂O₃ and Mg(OH)₂ were compared with our nearest ones. On the scale that we had fixed beforehand, from the highest peaks of ZnO and MgO, r²SCAN's with a whole hole were 1.0 eV off on average, or 30% of the peaks' spacing, which misses our bar of 15%. That matched different peaks of MgO, so after seeing the spectra we set the scale here on ZnO alone. On it the miss is 0.5 eV (15%) with a whole hole in either functional, which is no fresh test. Half a hole does as well on the oxides, but gives no separate first peak in the hydroxide. The heights weren't checked, and we found no measured spectrum of a film like these or of a defect. Sites with no such form, which can be most of them, give no value. Two sites that lead to one form count once, and a quantity is over those that have it in all its methods. The methods share their atoms, so they can agree on a difference that is only the sample's scatter."], "members": [{"member": "In:Ga:Zn = 1:0:5, cooled at 30 K/ps", "note": "Over 27 values, with a standard error of about 0.05. In 12, the form leaves a lasting rearrangement of the film. In 8, the form lies over another that a wider search found at its site.", "r²SCAN, whole hole": 539.51, "r²SCAN, half a hole": 540.14, "LAK, whole hole": 539.49}, {"member": "In:Ga:Zn = 0:1:5, cooled at 30 K/ps", "note": "Over 28 values, with a standard error of about 0.04. In 10, the form leaves a lasting rearrangement of the film. In 2, the form lies over another that a wider search found at its site.", "r²SCAN, whole hole": 539.48, "r²SCAN, half a hole": 540.19, "LAK, whole hole": 539.44}], "agreement": {"margin": 0.07, "all methods": {"on_each_member's_sign": {"agree": 2, "disagree": 0}, "on_each_pair's_order": {"agree": 0, "disagree": 0, "too_close_to_tell": 1}}, "r²SCAN, half a hole against r²SCAN, whole hole": {"on_each_member's_sign": {"agree": 2, "disagree": 0}, "on_each_pair's_order": {"agree": 0, "disagree": 0, "too_close_to_tell": 1}, "mean_difference": 0.67, "mean_absolute_difference_as_percent_of_the_mean_size": 0.1, "mean_absolute_difference_in_changes_between_members_as_percent_of_their_mean_size": null}, "LAK, whole hole against r²SCAN, whole hole": {"on_each_member's_sign": {"agree": 2, "disagree": 0}, "on_each_pair's_order": {"agree": 0, "disagree": 0, "too_close_to_tell": 1}, "mean_difference": -0.03, "mean_absolute_difference_as_percent_of_the_mean_size": 0.0, "mean_absolute_difference_in_changes_between_members_as_percent_of_their_mean_size": null}}}]}